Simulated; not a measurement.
{"formula": "K3Ti8O17", "space_group": "Cm", "property": "band gap", "method": {"name": "HSE06, without phonons or spin–orbit coupling", "program": "dft", "known_error": "In our tests on seven magnetic oxides of Ti or V, HSE06's gap was 0.9 to 2.2 eV wider than the measured one."}, "notes": ["HSE06 can hold up moments and open a false gap in a compound that is really a metal, as many with one d electron or a mixed valence are.", "Coordinates of k are in the reciprocal axes of the conventional cell.", "The remaining notes are on the crystal's structure and ground state.", "r²SCAN+U can choose the wrong magnetic order, or give one to a crystal that really has none.", "A U can give moments to a compound with one d electron that really has none, as it does the metal SrVO₃, and VO₂, whose ions really pair."], "caution": "The crystal's structure or ground state is in some doubt; see the notes after the results.", "values": {"band_gap_eV": 1.31, "gap_type": "direct", "valence_top_at": "Γ", "conduction_bottom_at": "Γ", "least_direct_gap_eV": 1.31, "sizes_of_the_largest_moments_within_atomic_spheres_μB": {"Ti": 0.59}}, "structure": {"cell": {"a": 15.746, "b": 3.805, "c": 12.107, "beta": 94.95}, "sites": [["K", "2a", 0, 0, 0], ["K", "2a", 0.0484, 0, 0.2918], ["K", "2a", 0.1159, 0, 0.6584], ["Ti", "2a", 0.3153, 0, 0.0049], ["Ti", "2a", 0.3593, 0, 0.2588], ["Ti", "2a", 0.4067, 0, 0.5098], ["Ti", "2a", 0.4491, 0, 0.7643], ["Ti", "2a", 0.6705, 0, 0.9098], ["Ti", "2a", 0.7094, 0, 0.1603], ["Ti", "2a", 0.7547, 0, 0.4143], ["Ti", "2a", 0.8012, 0, 0.6675], ["O", "2a", 0.1973, 0, 0.9275], ["O", "2a", 0.2433, 0, 0.1622], ["O", "2a", 0.2853, 0, 0.4032], ["O", "2a", 0.3303, 0, 0.6486], ["O", "2a", 0.3849, 0, 0.8999], ["O", "2a", 0.4077, 0, 0.1291], ["O", "2a", 0.4503, 0, 0.3699], ["O", "2a", 0.4939, 0, 0.6119], ["O", "2a", 0.5541, 0, 0.8342], ["O", "2a", 0.6177, 0, 0.0677], ["O", "2a", 0.666, 0, 0.3013], ["O", "2a", 0.7093, 0, 0.5443], ["O", "2a", 0.7305, 0, 0.7694], ["O", "2a", 0.7879, 0, 0.0255], ["O", "2a", 0.8319, 0, 0.2696], ["O", "2a", 0.873, 0, 0.5095], ["O", "2a", 0.9205, 0, 0.7494]], "relaxed_in": "r²SCAN+U (U = 1.4 eV on Ti)", "starting_structure": "a calculated one from the Materials Project"}, "ground_state": {"method": "r²SCAN+U", "program": "dft", "energy_above_hull_meV_per_atom": 0, "band_gap_eV": 0.68, "magnetic_order": "ferromagnetic", "kind_of_order_is_decided_in_this_method": false}, "notes_on_the_results": {"notes": ["Both edges belong to the majority spin.", "The valence bands are as high at the zone-boundary point k = (0, 0, 0.5), to within 0.01 eV.", "The conduction bands are as low at the zone-boundary point k = (1, 0, 0), to within 0.01 eV.", "The remaining notes are on the crystal's structure and ground state.", "The magnetic order is undecided, since the lowest states are too close to rank with confidence."]}, "run_times": {"this_property": ["HSE06 single point with band energies (28 atoms, 24 k-points, bands at 3 k-points, spin-polarised): 2.7 min on 16 vCPUs (Intel Xeon)."]}}